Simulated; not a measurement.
{"formula": "Ba3Nb2O5S2", "space_group": "I4/mmm", "property": "band gap", "method": {"name": "HSE06, without phonons or spin–orbit coupling", "program": "dft", "known_error": "In our tests HSE06 closed several narrow gaps, of up to 0.3 eV, and an optical one of 0.75 eV. A zero can also be false where the real crystal has a lower symmetry."}, "notes": ["The calculation keeps the crystal's symmetry, so it could miss a gap that needs orbitals or charges to order, or atoms to pair."], "structure": {"cell": {"a": 4.196, "c": 23.894}, "sites": [["Ba", "2a", 0, 0, 0], ["Ba", "4e", 0, 0, 0.1721], ["Nb", "4e", 0, 0, 0.4162], ["O", "2b", 0, 0, 0.5], ["O", "8g", 0, 0.5, 0.0837], ["S", "4e", 0, 0, 0.3081]], "relaxed_in": "r²SCAN", "starting_structure": "a calculated one from the Alexandria database"}, "values": {"band_gap_eV": 0.0}, "ground_state": {"method": "r²SCAN", "program": "dft", "energy_above_hull_meV_per_atom": 71, "band_gap_eV": 0.0, "magnetic_order": "none"}, "run_times": {"this_property": ["HSE06 single point with band energies (12 atoms, 147 k-points, bands at 6 k-points): 29 s on 16 vCPUs (AMD EPYC).", "HSE06 single point (12 atoms, 147 k-points): 20 s on 16 vCPUs (AMD EPYC).", "Together these used 13 vCPU-minutes."]}}